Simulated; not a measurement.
{"formula": "La2Ir3PtSn4", "space_group": "P-4m2", "property": "relaxed structure and formation energy", "method": {"name": "r²SCAN", "program": "our DFT code", "known_error": "On alloys and other crystals with few anions or none in our tests, it missed measured formation enthalpies by 0.05 eV per atom and volumes by 1.5% on average. Its competing phases and elements may have used any of our builds. Put on one zero, their energies agreed within 0.13 meV per atom in nine of ten, but about one magnetic run in fifty ended in another state."}, "notes": ["A learned potential took the relaxation's first steps, and DFT finished it. No distortion of lower symmetry was looked for, except any that an order of spins or orbitals brings, so the crystal may be unstable against one.", "The values with spin–orbit coupling rest on a further run, with no atom moved and the spins started along c. All the others leave it out. In our tests on six compounds, our DFT code and VASP differed by 0.01 eV per atom on average in the coupling's effect on the formation energy.", "The hull is built from a list of measured and predicted phases of these elements, in the same method. Most of those were relaxed by a learned potential and then loosely by DFT, which in a few left the potential's cell as it was.", "In our tests the cohesive energies of 22 transition metals missed by 0.4 eV per atom on average, and a compound carries its elements' errors in proportion.", "The states at the Fermi level are averaged over about 0.1 eV.", "A label such as Ir1 counts that element's sites, in the structure's order.", "The formation energy is relative to double hcp La, fcc Ir, fcc Pt and grey Sn.", "Our list of phases has no other structure of this formula, so none was compared.", "r²SCAN puts grey tin, the reference for Sn, about 0.1 eV per atom too far below white tin, the metal (against the real difference in Mehl et al., arXiv:2010.07168). So a metal's formation energy can be about 0.1 eV too high for each Sn atom, as our fit to measured intermetallics also finds, with a wide scatter. That changes its energy above the hull only where elemental Sn is a competing phase."], "caution": "Some of these results are doubtful; see the notes after them.", "values": {"formation_energy_eV_per_atom": -0.731, "energy_above_hull_meV_per_atom": 30, "cohesive_energy_eV_per_atom": 5.53, "band_gap_eV": 0.0, "states_at_fermi_level_per_eV_per_atom": 0.55, "unenhanced_sommerfeld_coefficient_mJ_per_K2_per_mol_of_atoms": 1.29, "density_g_per_cm3": 11.43, "volume_Å3_per_atom": 22.14, "magnetic_order": "antiferromagnetic", "kind_of_order_is_decided_in_this_method": false, "net_moment_μB_per_formula_unit": 0.0, "formation_energy_with_spin_orbit_eV_per_atom": -0.714, "band_gap_with_spin_orbit_eV": 0.0, "states_at_fermi_level_with_spin_orbit_per_eV_per_atom": 0.6, "dimensions_of_bonding": 3, "is_polar": false, "nearest_neighbours_Å": {"Ir–Sn": 2.58, "Pt–Sn": 2.67, "La–Ir": 3.42}, "neighbours": {"La": "6 Ir (4 at 3.42 and 2 at 3.57 Å), 8 Sn (4 at 3.46 and 4 at 3.50 Å) and 2 Pt at 3.57 Å [1 more Sn at 4.20 Å]", "Ir1": "4 Sn at 2.67 Å, 4 Pt at 3.19 Å and 4 La at 3.57 Å", "Ir2": "5 Sn (1 at 2.58 and 4 at 2.67 Å) and 4 La at 3.42 Å", "Pt": "4 Sn at 2.67 Å, 4 Ir at 3.19 Å and 4 La at 3.57 Å", "Sn1 and Sn2": "4 Ir at 2.67 Å, 4 Sn at 3.19 Å and 4 La at 3.50 Å [distorted cuboctahedron]", "Sn3": "3 Ir (1 at 2.58 and 2 at 2.67 Å), 2 Pt at 2.67 Å and 4 La at 3.46 Å"}, "lowest_mixture_of_other_formulas": [{"formula": "LaIr2Sn2", "space_group": "P4/nmm", "share_of_atoms": 0.5, "formation_energy_eV_per_atom": -0.68, "structure_is_by_analogy": true}, {"formula": "LaIrPtSn2", "space_group": "P4/nmm", "share_of_atoms": 0.5, "formation_energy_eV_per_atom": -0.842, "structure_is_from": "our own calculations"}], "energy_above_that_mixture_meV_per_atom": 30}, "structure": {"cell": {"a": 4.509, "c": 10.89}, "sites": [["La", "2g", 0, 0.5, 0.254], ["Ir", "1a", 0, 0, 0], ["Ir", "2g", 0, 0.5, 0.6316], ["Pt", "1b", 0.5, 0.5, 0], ["Sn", "1c", 0.5, 0.5, 0.5], ["Sn", "1d", 0, 0, 0.5], ["Sn", "2g", 0, 0.5, 0.8687]], "relaxed_in": "r²SCAN", "before_relaxation": {"source": "a calculated one from the Alexandria database", "space_group": "P-4m2", "cell": {"a": 4.528, "c": 10.97}, "sites": [["La", "2g", 0, 0.5, 0.2539], ["Ir", "1a", 0, 0, 0], ["Ir", "2g", 0, 0.5, 0.6316], ["Pt", "1b", 0.5, 0.5, 0], ["Sn", "1c", 0.5, 0.5, 0.5], ["Sn", "1d", 0, 0, 0.5], ["Sn", "2g", 0, 0.5, 0.8681]]}}, "notes_on_the_results": {"notes": ["In a separate calculation of its elastic constants at 0 K, a strain lowered the structure's energy, so it came out mechanically unstable. These values are for it undistorted.", "The magnetic order is undecided, since the lowest states are too close to rank with confidence. DFT often gives a metal weak moments that the real one lacks, so this one's may not be real."]}, "run_times": {"relaxation_and_ground_state": ["The learned potential PET-MAD, first guess at the structure, which DFT may not use (10 atoms): 11 s on 4 vCPUs (Intel Xeon).", "Our DFT code, r²SCAN single point, 11 runs: from 11 s (10 atoms, 144 k-points, light settings) to 75 s (10 atoms, 384 k-points, spin-polarised) on 4 vCPUs (AMD EPYC), summing to 8.0 min.", "Our DFT code, r²SCAN single point, 6 runs (spin-polarised): from 37 s (20 atoms, 72 k-points, light settings) to 2.4 min (40 atoms, 128 k-points) on 16 vCPUs (AMD EPYC), summing to 6.2 min.", "Our DFT code, r²SCAN relaxation (10 atoms, 192 k-points, 7 steps): 16 s on 16 vCPUs (AMD EPYC).", "Our DFT code, r²SCAN single point with band energies (20 atoms, 256 k-points, bands at 60 k-points, spin-polarised): 95 s on 16 vCPUs (AMD EPYC).", "Our DFT code, r²SCAN single point with density of states (20 atoms, 75 k-points, 600-point k-mesh for the density of states, spin-polarised): 50 s on 16 vCPUs (AMD EPYC).", "Our DFT code, r²SCAN+SOC single point with density of states (20 atoms, 75 k-points, 600-point k-mesh for the density of states): 1.9 min on 16 vCPUs (AMD EPYC).", "Together these used 3.4 vCPU-hours."]}}